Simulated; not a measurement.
{"formula": "Ca2Pd3PtAs4", "space_group": "P-4m2", "property": "Bader charges", "method": {"name": "r²SCAN, with Bader's analysis of the density", "program": "our DFT code", "known_error": "In our tests on over 100 crystals, our DFT code's and VASP's mean charges of an element differed by 0.01 e in the median, and by about 0.3 e at most, in perchlorates, where our DFT code's match a calculation with all the electrons."}, "notes": ["Sites are numbered by element in the order of the structure's list, and are given only where an element's atoms differ by 0.05 e or more.", "A Bader charge is not an oxidation state: in a salt it's usually smaller, and in an alloy it also counts how the atoms share the space.", "Our own script averages the atoms' charges, and gives any maximum of the density on a bond between two like atoms of a non-metal or metalloid to those atoms.", "Electrons between the atoms, as in an electride, count as an atom's unless the density has a maximum there.", "The values leave out spin–orbit coupling."], "values": {"mean_charges_e": {"Ca": 1.47, "Pd": -0.42, "Pt": -0.68, "As": -0.25}, "charges_of_unlike_sites_e": {"Pd1": -0.28, "Pd2": -0.49}, "mean_basin_volumes_Å3": {"Ca": 14.1, "Pd": 19.9, "Pt": 22.8, "As": 20.2}}, "structure": {"cell": {"a": 4.366, "c": 10.039}, "sites": [["Ca", "2g", 0, 0.5, 0.2497], ["Pd", "1a", 0, 0, 0], ["Pd", "2g", 0, 0.5, 0.626], ["Pt", "1b", 0.5, 0.5, 0], ["As", "1c", 0.5, 0.5, 0.5], ["As", "1d", 0, 0, 0.5], ["As", "2g", 0, 0.5, 0.8679]], "relaxed_in": "r²SCAN", "starting_structure": "a calculated one from the Alexandria database"}, "ground_state": {"method": "r²SCAN", "program": "our DFT code", "energy_above_hull_meV_per_atom": 93, "magnetic_order": "none"}, "run_times": {"this_property": ["Our DFT code, r²SCAN single point with Bader charges (10 atoms, 486 k-points): 48 s on 4 vCPUs (AMD EPYC)."]}}